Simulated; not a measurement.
{"formula": "Mg2Ir5AlB2", "space_group": "P4/mbm", "property": "orbital make-up of the electronic states", "method": {"name": "r²SCAN, with Löwdin's projections of the states", "program": "our DFT code", "known_error": "In our tests on 61 crystals, our DFT code and VASP agreed within 0.05 eV on a centre and 1 point on a share nine times in ten, but another choice of orbitals often changes a share by 10 to 60% of itself, and typically moves a centre by 0.1 eV, or by 0.3 for an early metal's d and 0.7 for a metal's p."}, "notes": ["Our DFT code projects the states on free atoms' orbitals, made orthogonal by Löwdin's method, and our own script averages over energy, so counts and shares are approximate.", "A shell's centre is the mean energy of the middle 80% of its filled states, over all its element's atoms, and its marks are the means around their 10% and 90% points. Its count includes its share of the bonds, so a formally empty shell has one too.", "Energies are from the Fermi level, and states are counted down to −12 eV, or −17 for Al 3p and B 2p. A shell may have gaps between its marks, so its centre is a mean and needn't be a level. Weight in a distant band can pull a mark far out, and the centre too.", "Densities of states are of both spins, and are converged to about 5%, except beside narrow peaks and in dips. Those at the Fermi level are averaged over about 0.1 eV, so beside a steep edge they take in its tail.", "The rest of the states lies in shells that aren't named, such as most elements' outer s, or in no orbital, as between the atoms. Most metals' empty p shells aren't projected on, so their neighbours' counts and shares take in part of that weight.", "These states are calculated without spin–orbit coupling, which would split Ir 5d."], "structure": {"cell": {"a": 9.387, "c": 2.919}, "sites": [["Mg", "4g", 0.1766, 0.6766, 0], ["Ir", "2c", 0, 0.5, 0.5], ["Ir", "8j", 0.0712, 0.2141, 0.5], ["Al", "2a", 0, 0, 0], ["B", "4g", 0.3741, 0.8741, 0]], "relaxed_in": "r²SCAN", "starting_structure": "a calculated one from the Materials Project"}, "values": {"filled_shells": {"Ir 5d": {"electrons_per_atom": 8.1, "centre_eV": -3.15, "lower_mark_eV": -6.2, "upper_mark_eV": -0.9}, "Al 3p": {"electrons_per_atom": 2.4, "centre_eV": -4.16, "lower_mark_eV": -7.8, "upper_mark_eV": -1.0}, "B 2p": {"electrons_per_atom": 2.6, "centre_eV": -5.24, "lower_mark_eV": -7.8, "upper_mark_eV": -1.6}}, "states_at_the_fermi_level_per_eV_per_atom": 0.25, "mean_states_per_eV_per_atom_in_ranges_from_the_fermi_level": {"−1.5 to 0 eV": 0.68, "−0.3 to 0 eV": 0.3, "0 to 0.3 eV": 0.19, "0 to 1.5 eV": 0.17}, "shares_at_the_fermi_level_percent": {"Ir 5d": 55, "B 2p": 14, "Al 3p": 8, "the rest": 23}, "states_at_the_fermi_level_per_eV_per_atom_of_its_element": {"Ir 5d": 0.28, "Al 3p": 0.21, "B 2p": 0.17}}, "ground_state": {"method": "r²SCAN", "program": "our DFT code", "energy_above_hull_meV_per_atom": 0, "magnetic_order": "none"}, "notes_on_the_results": {"notes": ["Within 1.5 eV of the Fermi level the density of states, per eV and atom and averaged over about 0.1 eV, is highest (1.04) at the lower end of that range. Within 1.5 eV of the Fermi level it is lowest (0.13) at +1.00 eV."]}, "run_times": {"this_property": ["Our DFT code, r²SCAN single point with density of states (20 atoms, 192 k-points, 1,078-point k-mesh for the density of states): 33 s on 16 vCPUs (AMD EPYC)."]}}